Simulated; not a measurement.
{"material": "amorphous Zr₀.₆Pr₀.₄O₁.₈ on monolayer WSe₂", "family": "amorphous insulators on monolayer channels", "design": {"channel": "WSe2", "host": "Zr", "guest": "Pr", "share": 0.4, "nitrogen": 0}, "what": "one cell of amorphous Zr₀.₆Pr₀.₄O₁.₈", "formula": "Pr14Zr21O63", "method": "Quenched from the melt with the learned potential PET-MAD, which also gave the vibrations, and relaxed with its cell in r²SCAN (our DFT code). The gap with vibrations is from one snapshot, so its difference from the gap at rest is noisy. A gap is at Γ. It passes over one filled level for every 20 anions, and up to as many empty ones that are spread over fewer than ten atoms. The optical permittivity is from r²SCAN in VASP.", "check_against_measurements": {"summary": "This method failed its check, against 20 barriers for holes by photoemission on MoS₂ and WS₂ of one or more layers. A change of insulator was 1.31 eV off (root mean square), where 0.5 was allowed and predicting no change gives 1.28. The values were 1.0 eV off, and the worst, one each of TiO₂ and ZnO, 2.5 eV. Three changes of channel on silica were 0.95 eV off, against 0.57. Six conduction edges by internal photoemission were from 0.4 eV too low to 1.4 eV too high. These figures are from before hydrogen was tethered to the anions in the melt. The channel's gap, which the barrier for electrons subtracts, is unchecked, as are the density, the permittivity and the bonds.", "properties": {}}, "known_limit": "Where our DFT code holds a lanthanide's 4f shell in the core, it uses pslibrary's PAW files with an added f projector. That projector was set by agreement with VASP, so a repeat in VASP isn't wholly independent.", "caveats": ["The learned potential treated Pr as La. DFT has Pr with its 4f shell in the core, so the edges leave out any 4f levels.", "By our own rule, a cell is partly crystallised if its cations' strongest Bragg peak is over half a perfect crystal's. Glassy ones have 0.15 to 0.4 of it, and some lie between.", "The hybrid's gaps of these glasses can miss those of real films by about 2 eV either way. Silica's is 9.9 eV against a measured 8.9 (Afanas'ev and Stesmans, 2000)."], "quench_ps": 13.8, "partly_crystallised": false, "density_g_cm3": 5.698, "optical_permittivity_zz": 4.268, "gap_ev": {"r2scan": 3.916, "hse06": 4.915, "dielectric_dependent_pbe0": 5.528, "dielectric_dependent_pbe0_with_vibrations": 5.427}, "cations": {"Pr": {"anions_around": 7.143, "median_bond_angstrom": 2.464}, "Zr": {"anions_around": 5.952, "median_bond_angstrom": 2.101}}, "largest_force_left_ev_angstrom": 0.038, "structure_from_learned_potential": {"lattice_angstrom": [[11.299, 0.0, 0.0], [0.0, 11.299, 0.0], [0.0, 0.0, 11.299]], "sites_fractional": [["O", 0.3445, 0.5459, 0.3344], ["Pr", 0.0686, 0.898, 0.5832], ["Pr", 0.7359, 0.0018, 0.5089], ["O", 0.3209, 0.3972, 0.5279], ["Zr", 0.1912, 0.0588, 0.3379], ["Zr", 0.2609, 0.7162, 0.3594], ["O", 0.9062, 0.6549, 0.1492], ["O", 0.9108, 0.031, 0.6378], ["Zr", 0.9913, 0.1968, 0.6092], ["O", 0.338, 0.3723, 0.0169], ["O", 0.1509, 0.1061, 0.6645], ["O", 0.129, 0.4014, 0.8763], ["O", 0.3024, 0.1765, 0.4348], ["O", 0.9888, 0.5149, 0.6724], ["Zr", 0.9613, 0.4288, 0.8346], ["Zr", 0.9441, 0.155, 0.3014], ["O", 0.6378, 0.3811, 0.5406], ["O", 0.2645, 0.5941, 0.9815], ["O", 0.3444, 0.0379, 0.2387], ["Pr", 0.7144, 0.9802, 0.1148], ["O", 0.184, 0.1143, 0.0066], ["Zr", 0.4495, 0.9041, 0.5586], ["O", 0.9386, 0.3939, 0.0299], ["O", 0.4418, 0.732, 0.6459], ["O", 0.8453, 0.27, 0.5204], ["O", 0.386, 0.8294, 0.4113], ["O", 0.3555, 0.8236, 0.8648], ["O", 0.041, 0.1056, 0.4492], ["O", 0.559, 0.9434, 0.7115], ["Zr", 0.8067, 0.3195, 0.1111], ["O", 0.6891, 0.0683, 0.9179], ["Zr", 0.2648, 0.3706, 0.3492], ["O", 0.5199, 0.5238, 0.0625], ["Zr", 0.2829, 0.2343, 0.6195], ["O", 0.3981, 0.1011, 0.6736], ["O", 0.1157, 0.4563, 0.4142], ["O", 0.1562, 0.8795, 0.0176], ["Zr", 0.0341, 0.0062, 0.0406], ["Pr", 0.5718, 0.7751, 0.8229], ["O", 0.3258, 0.2994, 0.7756], ["O", 0.6838, 0.6441, 0.6264], ["Zr", 0.8248, 0.0271, 0.8047], ["Pr", 0.9487, 0.8276, 0.2823], ["O", 0.1184, 0.3224, 0.6156], ["Zr", 0.14, 0.5053, 0.582], ["Zr", 0.2731, 0.7408, 0.7262], ["O", 0.1355, 0.2348, 0.2729], ["Pr", 0.1403, 0.2983, 0.061], ["O", 0.2775, 0.8967, 0.6348], ["O", 0.4777, 0.5242, 0.8024], ["Zr", 0.4616, 0.137, 0.3276], ["Zr", 0.3555, 0.5449, 0.1329], ["O", 0.9502, 0.5955, 0.8911], ["O", 0.667, 0.3307, 0.0065], ["O", 0.8562, 0.5535, 0.4219], ["O", 0.1996, 0.4511, 0.1885], ["Zr", 0.7455, 0.4259, 0.3962], ["Pr", 0.6919, 0.6494, 0.1358], ["O", 0.7059, 0.1258, 0.6846], ["Zr", 0.3082, 0.4558, 0.8565], ["O", 0.0545, 0.0223, 0.2242], ["O", 0.7402, 0.7845, 0.2852], ["Zr", 0.5439, 0.1088, 0.7836], ["O", 0.4361, 0.0783, 0.9276], ["Pr", 0.4861, 0.2421, 0.0526], ["O", 0.7307, 0.4522, 0.2122], ["Zr", 0.7244, 0.7073, 0.4553], ["Pr", 0.0765, 0.6916, 0.0122], ["O", 0.7841, 0.8598, 0.7935], ["Pr", 0.8583, 0.6786, 0.7297], ["Pr", 0.3755, 0.8847, 0.0738], ["Pr", 0.4929, 0.5415, 0.5644], ["O", 0.8925, 0.1565, 0.116], ["O", 0.2555, 0.5579, 0.7155], ["O", 0.8995, 0.8941, 0.0831], ["O", 0.5767, 0.8373, 0.0466], ["Pr", 0.249, 0.0236, 0.8281], ["O", 0.7702, 0.4476, 0.7866], ["O", 0.9854, 0.0366, 0.8748], ["Zr", 0.7313, 0.3063, 0.6766], ["O", 0.5874, 0.1296, 0.2003], ["O", 0.3441, 0.7188, 0.1791], ["O", 0.5846, 0.2927, 0.7882], ["O", 0.0988, 0.7809, 0.755], ["Pr", 0.9974, 0.5134, 0.2587], ["O", 0.1109, 0.6923, 0.2576], ["O", 0.6223, 0.5663, 0.395], ["O", 0.4139, 0.3003, 0.2585], ["O", 0.1907, 0.6756, 0.5254], ["O", 0.1547, 0.892, 0.3914], ["O", 0.6923, 0.6292, 0.9179], ["O", 0.5319, 0.0573, 0.4657], ["Zr", 0.6191, 0.4713, 0.8932], ["O", 0.9028, 0.2595, 0.7577], ["O", 0.8766, 0.3193, 0.29], ["O", 0.8779, 0.8064, 0.5022], ["O", 0.8221, 0.0315, 0.3219], ["O", 0.6165, 0.8393, 0.5003]]}, "structure_after_r2scan": {"lattice_angstrom": [[10.947, -0.338, 0.217], [-0.338, 11.51, -0.218], [0.217, -0.218, 11.342]], "sites_fractional": [["O", 0.3379, 0.5546, 0.302], ["Pr", 0.0776, 0.901, 0.5714], ["Pr", 0.7519, 0.0048, 0.511], ["O", 0.3131, 0.4111, 0.4972], ["Zr", 0.1989, 0.0601, 0.3289], ["Zr", 0.2586, 0.7138, 0.3507], ["O", 0.909, 0.6649, 0.1418], ["O", 0.9173, 0.0194, 0.6461], ["Zr", 0.9997, 0.1852, 0.6137], ["O", 0.3445, 0.378, 0.0014], ["O", 0.1555, 0.1037, 0.6682], ["O", 0.1281, 0.3705, 0.8654], ["O", 0.3211, 0.1566, 0.445], ["O", 0.9883, 0.506, 0.6739], ["Zr", 0.958, 0.4263, 0.8401], ["Zr", 0.9422, 0.1678, 0.3204], ["O", 0.6425, 0.3591, 0.5375], ["O", 0.2611, 0.5876, 0.964], ["O", 0.3759, 0.0508, 0.2284], ["Pr", 0.7142, 0.9958, 0.1236], ["O", 0.1933, 0.126, 0.0145], ["Zr", 0.4573, 0.8892, 0.5473], ["O", 0.9138, 0.3804, 0.0229], ["O", 0.4372, 0.7224, 0.636], ["O", 0.862, 0.2119, 0.5021], ["O", 0.3993, 0.8219, 0.3954], ["O", 0.3432, 0.8148, 0.8623], ["O", 0.0568, 0.0955, 0.4501], ["O", 0.5378, 0.9443, 0.7202], ["Zr", 0.7741, 0.3064, 0.1225], ["O", 0.6979, 0.0756, 0.9308], ["Zr", 0.2551, 0.3854, 0.3302], ["O", 0.5242, 0.5469, 0.0633], ["Zr", 0.2906, 0.2297, 0.6131], ["O", 0.3883, 0.1285, 0.7178], ["O", 0.097, 0.4532, 0.4046], ["O", 0.1558, 0.8917, 0.019], ["Zr", 0.0319, 0.0122, 0.0495], ["Pr", 0.5758, 0.7614, 0.8021], ["O", 0.3701, 0.3567, 0.7104], ["O", 0.6914, 0.6502, 0.6452], ["Zr", 0.8295, 0.022, 0.8115], ["Pr", 0.9446, 0.8331, 0.2816], ["O", 0.1289, 0.3166, 0.6098], ["Zr", 0.1378, 0.4984, 0.5701], ["Zr", 0.2633, 0.7379, 0.7185], ["O", 0.1379, 0.236, 0.2748], ["Pr", 0.1076, 0.2949, 0.0567], ["O", 0.2852, 0.8957, 0.6338], ["O", 0.4864, 0.5387, 0.8119], ["Zr", 0.4833, 0.1474, 0.3383], ["Zr", 0.3485, 0.5511, 0.1145], ["O", 0.9808, 0.589, 0.9001], ["O", 0.6347, 0.3346, 0.0191], ["O", 0.8445, 0.5547, 0.4237], ["O", 0.1783, 0.4531, 0.1704], ["Zr", 0.7157, 0.4378, 0.3871], ["Pr", 0.6968, 0.6692, 0.1256], ["O", 0.7092, 0.1187, 0.6932], ["Zr", 0.2991, 0.4521, 0.8462], ["O", 0.053, 0.0227, 0.229], ["O", 0.737, 0.7714, 0.3028], ["Zr", 0.5461, 0.1011, 0.7997], ["O", 0.4344, 0.0616, 0.9464], ["Pr", 0.4494, 0.2303, 0.0707], ["O", 0.734, 0.4651, 0.2058], ["Zr", 0.7283, 0.7039, 0.4711], ["Pr", 0.0977, 0.6981, 0.0353], ["O", 0.7812, 0.8568, 0.8004], ["Pr", 0.8743, 0.6754, 0.7563], ["Pr", 0.3836, 0.8879, 0.0649], ["Pr", 0.4789, 0.5181, 0.5965], ["O", 0.9085, 0.165, 0.1242], ["O", 0.2542, 0.5577, 0.7088], ["O", 0.8874, 0.8997, 0.0845], ["O", 0.584, 0.8402, 0.06], ["Pr", 0.2411, 0.0142, 0.8309], ["O", 0.7721, 0.4432, 0.7919], ["O", 0.9938, 0.0434, 0.8813], ["Zr", 0.7295, 0.2979, 0.6796], ["O", 0.623, 0.1771, 0.207], ["O", 0.3093, 0.7214, 0.1562], ["O", 0.5875, 0.2881, 0.7925], ["O", 0.0846, 0.7858, 0.7414], ["Pr", 0.9741, 0.5153, 0.2531], ["O", 0.0955, 0.6911, 0.2684], ["O", 0.6024, 0.5639, 0.4199], ["O", 0.4117, 0.2985, 0.2695], ["O", 0.1915, 0.6718, 0.5202], ["O", 0.1702, 0.8948, 0.3775], ["O", 0.7068, 0.6312, 0.9125], ["O", 0.543, 0.0485, 0.4621], ["Zr", 0.616, 0.4718, 0.9032], ["O", 0.9011, 0.2603, 0.7506], ["O", 0.8554, 0.3202, 0.2944], ["O", 0.889, 0.8129, 0.4924], ["O", 0.821, 0.0306, 0.3174], ["O", 0.629, 0.8377, 0.5218]]}, "run_times": ["r²SCAN and HSE06 on the channel in our DFT code, 2 runs (3 to 12 atoms): 24 to 45 s each on 16 vCPUs (AMD EPYC, Intel Xeon).", "melt, quench and vibrations of the glass with PET-MAD, 6 runs (98 atoms): 1,494 to 2,670 s each on 4 vCPUs (AMD EPYC).", "r²SCAN relaxation of the glass in our DFT code, 6 runs (98 atoms): 124 to 771 s each on 16 vCPUs (AMD EPYC, Intel Xeon).", "levels of the glass in our DFT code, once with HSE06 and twice with dielectric-dependent PBE0, 6 runs (98 atoms): 216 to 422 s each on 16 vCPUs (AMD EPYC, Intel Xeon).", "melt and quench of the film with PET-MAD, 16 runs (124 atoms): 1,286 to 2,872 s each on 4 vCPUs (AMD EPYC, Intel Xeon).", "relaxation of the sheet on the film with PET-MAD and D3, 16 runs (160 atoms): 384 to 839 s each on 4 vCPUs (AMD EPYC).", "r²SCAN+rVV10 relaxation of the stack in our DFT code, 16 runs (160 atoms): 88 to 340 s each on 16 vCPUs (AMD EPYC, Intel Xeon)."]}